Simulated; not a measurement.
{"formula": "BaAs2F8", "space_group": "C2/m", "property": "spin–orbit splittings at the band edges", "method": {"name": "r²SCAN with spin–orbit coupling", "program": "dft", "known_error": "In our tests on 11 semiconductors with no atom heavier than tellurium, r²SCAN's split-off energies were typically 5% under the measured ones (in Carrier and Wei, arXiv:cond-mat/0403409), while its gaps are usually too narrow, and its spin splittings have had only one test against measurement (Sakano et al., arXiv:1205.3005)."}, "notes": ["The bands, and so the gap, were made self-consistent with spin–orbit coupling, with no atom moved.", "The crystal has an inversion, which with time reversal keeps every level twofold, so no band's spins are split.", "Coordinates of k are in the reciprocal axes of the conventional cell.", "The remaining notes are on the crystal's structure and ground state.", "The gap of a halide in r²SCAN+rVV10 is typically 25 to 35% too narrow, by our tests."], "values": {"r²SCAN_gap_without_the_coupling_eV": 5.1, "r²SCAN_gap_with_the_coupling_eV": 5.09, "valence_top_at": "near k = (0, 0.47, 0)", "conduction_bottom_at": "near k = (0, 0.52, 0)", "valence_spin_splitting_meV": 0, "valence_spin_splitting_coefficient_α_eV_Å": 0, "conduction_spin_splitting_meV": 0, "conduction_spin_splitting_coefficient_α_eV_Å": 0}, "structure": {"cell": {"a": 9.355, "b": 5.044, "c": 6.855, "beta": 97.24}, "sites": [["Ba", "2a", 0, 0, 0], ["As", "4i", 0.3346, 0, 0.3576], ["F", "4i", 0.1374, 0, 0.4109], ["F", "4i", 0.5064, 0, 0.7986], ["F", "8j", 0.2291, 0.2476, 0.8104]], "relaxed_in": "r²SCAN+rVV10", "starting_structure": "a calculated one from the Alexandria database"}, "ground_state": {"method": "r²SCAN+rVV10", "program": "dft", "energy_above_hull_meV_per_atom": 36, "magnetic_order": "none"}, "notes_on_the_results": {"notes": ["Without the coupling, neither edge is a threefold level that lies clear of the other bands, so no split-off energy is given."]}, "run_times": {"this_property": ["r²SCAN single point, 2 runs (11 atoms): 9 s (60 k-points) and 16 s (240 k-points) on 4 vCPUs (AMD EPYC).", "r²SCAN single point with band energies (11 atoms, 60 k-points, bands at 115 k-points): 9 s on 16 vCPUs (AMD EPYC).", "r²SCAN single point with band energies (11 atoms, 60 k-points, bands at 10 k-points): 8 s on 4 vCPUs (AMD EPYC).", "r²SCAN+SOC single point with band energies (11 atoms, 60 k-points, with a search for the band edges over many further k-points): 15 s on 16 vCPUs (AMD EPYC).", "Together these used 8.6 vCPU-minutes."]}}